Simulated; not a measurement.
{"conductor": "MoP (WC type)", "boundary": "(40-43) twin boundary", "disorientation_deg": 66, "series": ["The resistance of grain boundaries in MoP (WC type): twins by 180° on planes through [1-210]", "The resistance of grain boundaries in MoP (WC type): twins by 180° about the boundary's normal", "The resistance of the (40-43) twin boundary in WC type conductors"], "method": "Landauer transmission at zero bias between two semi-infinite perfect crystals, from plane-wave PAW DFT in our DFT code, in r²SCAN, PBEsol and LAK (the meta-GGA of Lebeda, Aschebrock and Kümmel), all on one structure. The junction's potential comes from a slab of 168 atoms, with about 15 Å or more of each crystal, k-points that span 57 Å or more, Fermi–Dirac occupations at 300 K and no search for lower electronic states. Each crystal's potential comes from a bulk run of its own. The plane waves fade out smoothly around 450 eV in r²SCAN, 300 eV in PBEsol and 570 eV in LAK. The conductance per area, G, is averaged over the electrons' energies at 300 K, with the atoms at rest, and is summed over 381 inequivalent k-points in r²SCAN, on a fixed mesh of 38×38. With G₁ and G₂ the perfect crystals' ballistic conductances, the specific resistance is 1/G − (1/G₁ + 1/G₂)/2, a formula that takes the arriving electrons' directions to be randomised. 1 fΩ m² is 10⁻¹⁵ Ω m². In r²SCAN, PBEsol and LAK we left out the program's second self-consistent run, at 300 K and on refined k-points.", "structure_found_by": "The clean boundary is flat, ordered and at 0 K. 6,651 trials on interatomic potentials, ranked by the learned potential PET-MAD, proposed its forms, at the crystal's own composition. r²SCAN relaxed the best in a periodic bicrystal, whose boundaries are about 13 Å apart, and this is the lowest that ended soundly, or the simplest that ties with it. It was then set between two perfect crystals at r²SCAN's lattice, which were held at the offset of that bicrystal's grains, and r²SCAN relaxed the 19 Å between them again, in a slab with about 7 Å or more of each.", "tests": "On 15 ordered grain boundaries in 11 conductors, 25 Å of each crystal in the slab changed the resistance by at most 0.5%. Relaxing a region about 10 Å thicker around each of those boundaries changed its resistance by at most 2%. As a second code, SIESTA with TBtrans repeated 200 of our smaller ordered boundaries in PBEsol, on the same structures and by the same formula. Of those, 95 had a guest, and 183 were drawn at random. It gave no result on 2 more. Our DFT code's whole resistance differed from SIESTA's by a median 1.3%, and by at most 20%.", "lab_check": "We found no usable measurement of the resistance of a boundary or fault in such a compound. On elemental metals' clean boundaries this method missed its lab check, as in earlier studies, since real polycrystals resisted up to several times as much.", "results": {"r²SCAN": {"specific_resistance_fOhm_m2": 2.11, "conductance_per_fOhm_m2": 0.2759, "perfect_crystal's_ballistic_conductance_per_fOhm_m2": 0.662, "percent_of_channels_reflected": 58.3, "change_in_the_resistance_on_every_other_k_point_percent": 0.4}, "PBEsol": {"specific_resistance_fOhm_m2": 2.04, "conductance_per_fOhm_m2": 0.2843, "perfect_crystal's_ballistic_conductance_per_fOhm_m2": 0.679, "percent_of_channels_reflected": 58.1, "change_in_the_resistance_on_every_other_k_point_percent": 0.1}, "LAK": {"specific_resistance_fOhm_m2": 2.16, "conductance_per_fOhm_m2": 0.2698, "perfect_crystal's_ballistic_conductance_per_fOhm_m2": 0.647, "percent_of_channels_reflected": 58.3, "change_in_the_resistance_on_every_other_k_point_percent": 0.7}}, "range_across_methods_as_percent_of_their_mean": 5.6, "resistivity_that_one_such_boundary_across_a_line_every_10_nm_would_add_uOhm_cm": {"r²SCAN": 21.1, "PBEsol": 20.4, "LAK": 21.6}, "copper_calculated_likewise": {"boundary": "Σ5 (210)[001] symmetric tilt boundary", "specific_resistance_fOhm_m2": {"r²SCAN": 0.142, "PBEsol": 0.14, "LAK": 0.146}, "this_boundary's_over_that": {"r²SCAN": 15, "PBEsol": 15, "LAK": 15}}, "the_boundary": {"about": "In r²SCAN, for the clean boundary in the periodic bicrystal. A bond joins unlike atoms within 3.07 Å. An atom is disturbed if its neighbours lie, as a root mean square, over a tenth of the shortest bond from their places in either grain.", "lattice_constants_A": [3.235, 3.235, 3.181], "energy_J_m2": 1.751, "excess_volume_A3_per_A2": 0.29, "repeat's_area_A2": 49.3, "the_boundary's_plane_is": "no mirror or glide plane", "disturbed_atoms_per_nm2": 32.4, "net_bonds_missing_per_nm2": 10.1, "shortest_distances_A": {"bicrystal": {"Mo–Mo": 2.88, "Mo–P": 2.36, "P–P": 2.19}, "bulk": {"Mo–Mo": 3.18, "Mo–P": 2.45, "P–P": 3.18}}}, "its_electrons": {"method": "r²SCAN", "percent_reflected_at_0.15_eV_below_the_Fermi_level_at_it_and_0.15_eV_above": [57, 59, 56], "least_and_most_Bader_charge_e": {"between_the_crystals": {"P": [-0.94, -0.6], "Mo": [0.66, 0.84]}, "in_the_lower_crystal": {"P": -0.81, "Mo": 0.82}}}, "structure": {"repeat_in_the_plane_A": [[3.2352, 0.0, 0.0], [-1.6176, 15.2506, 0.0]], "lower_crystal": {"fills_the_heights_below_A": 3.603, "vectors_A": [[-3.2352, 0.0, 0.0], [1.6176, -15.2506, 0.0], [-1.6176, 4.1987, 0.5845]], "atoms_A": [["Mo", 3.235, 15.476, 5.112], ["P", 1.618, 14.663, 6.768]]}, "atoms_between_A": [["P", 1.618, 8.922, 3.84], ["Mo", 0.0, 7.079, 3.946], ["P", 0.0, 13.134, 4.425], ["Mo", 1.618, 11.285, 4.52], ["P", 0.0, 2.069, 5.02], ["Mo", 1.618, 0.234, 5.126], ["P", 1.618, 6.262, 5.604], ["Mo", 0.0, 4.424, 5.704], ["P", 0.0, 10.468, 6.153], ["Mo", 1.618, 8.623, 6.268], ["P", 1.618, 14.666, 6.799], ["Mo", 0.0, 12.831, 6.854], ["P", 1.618, 3.612, 7.376], ["Mo", 0.0, 1.77, 7.456], ["P", 0.0, 7.796, 7.932], ["Mo", 1.618, 5.966, 8.039], ["P", 1.618, 12.047, 8.498], ["Mo", 0.0, 10.18, 8.565], ["P", 1.618, 0.967, 9.12], ["Mo", 1.618, 14.38, 9.248], ["P", 0.0, 5.169, 9.734], ["Mo", 1.618, 3.34, 9.805], ["P", 1.618, 9.34, 10.136], ["Mo", 0.0, 7.486, 10.373], ["Mo", 1.618, 11.696, 10.884], ["P", 0.0, 13.588, 11.001], ["P", 0.0, 2.54, 11.503], ["Mo", 1.618, 0.719, 11.559], ["P", 1.618, 6.626, 12.158], ["Mo", 0.0, 4.838, 12.165], ["P", 0.0, 10.718, 12.478], ["Mo", 1.618, 8.977, 12.497], ["P", 0.0, 0.834, 13.446], ["Mo", 1.618, 2.726, 13.627], ["P", 0.0, 12.141, 14.135], ["Mo", 1.618, 13.855, 14.305], ["P", 1.618, 7.855, 14.61], ["Mo", 0.0, 9.68, 14.857], ["P", 0.0, 3.703, 15.15], ["Mo", 1.618, 5.497, 15.251], ["P", 0.0, 14.723, 15.868], ["Mo", 0.0, 1.325, 15.905], ["P", 1.618, 10.524, 16.475], ["Mo", 0.0, 12.361, 16.554], ["P", 0.0, 6.317, 16.927], ["Mo", 1.618, 8.167, 17.088], ["P", 1.618, 2.14, 17.549], ["Mo", 0.0, 3.984, 17.624], ["P", 1.618, 13.187, 18.205], ["Mo", 0.0, 15.026, 18.281], ["P", 0.0, 8.974, 18.754], ["Mo", 1.618, 10.819, 18.882], ["P", 1.618, 4.783, 19.296], ["Mo", 0.0, 6.617, 19.404], ["P", 0.0, 0.599, 19.923], ["Mo", 1.618, 2.439, 19.993], ["P", 0.0, 11.638, 20.518], ["Mo", 1.618, 13.485, 20.616], ["P", 1.618, 7.425, 21.071], ["Mo", 0.0, 9.274, 21.186], ["P", 0.0, 3.241, 21.659], ["Mo", 1.618, 5.08, 21.757], ["P", 0.0, 14.296, 22.261], ["Mo", 0.0, 0.886, 22.356]], "upper_crystal": {"fills_the_heights_above_A": 22.594, "vectors_A": [[3.2352, 0.0, 0.0], [-1.6176, 15.2506, 0.0], [1.6176, -4.1987, 0.5845]], "atoms_A": [["Mo", -1.618, -0.225, 18.26], ["P", 0.0, 0.588, 19.916]]}}, "run_times": ["r²SCAN relaxation between two leads, in our DFT code (112 atoms): 18 s on one H100.", "r²SCAN transmission in our DFT code (168 atoms): 129 s on one H100.", "PBEsol transmission in our DFT code (168 atoms): 153 s on one H100.", "LAK transmission in our DFT code (168 atoms): 177 s on one H100."]}